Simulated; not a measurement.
{"pair": "Al–Pt", "atomic_numbers": [13, 78], "series": ["Short-range repulsion between Al and another atom", "Short-range repulsion between Pt and another atom"], "about": "The energy of two neutral atoms as they're pushed together, over that of the separate atoms in the same method. It sets how an ion scatters and slows in plasma etching, sputtering and implantation. Each value is that of the lowest electronic state found with the nuclei at rest. A real collision can be too fast to stay in that state, and can eject electrons, and in a solid the neighbours change the last few eV.", "method": "All-electron calculations in PySCF, spin-unrestricted, with scalar relativity (spin-free X2C), Gaussian nuclei, density fitting and no spin–orbit coupling. The basis is Dyall's uncontracted all-electron triple-zeta one, to which we added even-tempered diffuse functions, and d and f functions in its gaps. It has no counterpoise correction. Of the functionals, r²SCAN is the main one, and only ωB97M-V has a term for dispersion.", "search": "At each distance r²SCAN searched the spins and the numbers of filled σ, π, δ and φ orbitals, in the like double-zeta basis, with real orbitals and the symmetry C2v. It moved one electron at a time, tried the neighbouring distances' configurations and orbitals, and tried opposite spins on the two atoms. The other methods ranked up to twelve of its configurations within 2 eV of its lowest, in that basis. Its own lowest few and each of theirs were then run in the triple-zeta basis, where each method gives its lowest. They all start from r²SCAN's orbitals, so they can miss a state that it puts higher or lacks, as where Hartree–Fock would part the two spins further, or slide into another of the same symmetry. No solution's stability was tested, so one may be a saddle point, and too high. For each free atom, up to eight within 2 eV were run in every method. A d-block atom was also run from every high-spin filling of its s and d orbitals, and of their hybrids. Under about 100 eV, Hartree–Fock then made a like search of its own for the pair, and gives the lower of its two results. MP2 and CCSD(T) weren't run on that search's states.", "correlated_methods": "CCSD(T) is unrestricted MP2 in the triple-zeta basis, plus the difference between CCSD(T) and MP2 in the double-zeta one, without its highest empty orbitals. For the pair it's the lowest over the configurations that are lowest in r²SCAN, ωB97M-V or MP2. A run with an amplitude over 0.6 has broken down, and isn't counted, for the pair or for an atom. CCSD(T) also needs the same Hartree–Fock determinant in both bases. So under 100 eV it isn't given where a jump in the difference between their MP2 correlation energies suggests otherwise, as at about 0.2% of points. MP2 and CCSD(T) correlate the outer 13 of the 91 electrons, and are given only at distances where a gap still lies between those and the rest. In MP2 tests of four heavy pairs that freeze shallow shells, that raised the repulsion by up to 4% at 20 to 110 eV, and by up to 16% at a few eV.", "formulas": "ZBL, Kr–C and Molière aren't calculations of this pair. They're the general screened Coulomb formulas that simulators of sputtering and implantation use, with the last two on Firsov's screening length, as in SDTrimSP's manual (Mutzke et al., report IPP 2019-02).", "numerical_checks": "A sample of 89 pairs was searched again, about twice as widely. Atoms with open d shells are the hardest to search, and there is one such atom in 39 of those pairs, and two in 14. Of the sample's 1845 distances, the second search was over 0.05 eV lower at 5 (at worst by 0.08 eV, for Mg–La at 2.2 Å, or 4% of its energy of 2.11 eV), and the first at 4 (at worst by 0.12 eV, for Br–Zr at 2 Å, or 7.1% of its energy of -1.67 eV). At 24 test geometries of 12 pairs, a much finer grid, exact integrals on the same density, and dropping fewer nearly dependent functions each moved r²SCAN's repulsion by at most 0.004 eV, and at most 0.7%.", "lab_check": "This sort of pair hasn't been checked against measurements, which we have only for pairs of noble gases. Pairs of noble gases missed our check against 26 curves of 14 pairs, which were fitted to the scattering of fast beams between 1954 and 1974, and mostly come from one review (Leonas, Sov. Phys. Usp. 15, 266 (1973)). At the middles of those curves, from 0.4 to 78 eV, r²SCAN's closest approach is off by a mean 5.4% (the mark was 5%, the signed mean is +3.7% and the worst 13%), CCSD(T)'s by 5.4% and the ZBL formula's by 9.7%. In its changes between pairs, of a mean 0.61 Å, r²SCAN is off by 21% (the mark was a third), with the right sign in 219 of the 222 over 0.1 Å.", "doubts": ["All the methods lack spin–orbit coupling, which is strong in Pt. In rough tests of six pairs with W, Pt, Pb or Bi (smeared r²SCAN without spin, in the double-zeta basis), it raised the repulsion by 8 to 48% at 2 to 5 eV, and moved it by up to 5% near 35 eV, and by at most 0.6% over 200 eV. So the last few eV are probably too low, and the free atom's spin needn't be the real one's."], "free_atoms_in_r²SCAN": {"Al": {"spin": 1, "highest_filled_level_eV": -3.33}, "Pt": {"spin": 2, "highest_filled_level_eV": -5.54}}, "energies_eV": [{"distance_Å": 0.25, "r²SCAN": 9509.3, "LDA": 9494.5, "PBE0": 9506.4, "ωB97M-V": 9509.6, "Hartree–Fock": 9514.1, "ZBL": 10254.6, "Kr–C": 9575.7, "Molière": 9688.6}, {"distance_Å": 0.3, "r²SCAN": 6081.1, "LDA": 6069.1, "PBE0": 6079.2, "ωB97M-V": 6081.8, "Hartree–Fock": 6086.0, "ZBL": 6621.2, "Kr–C": 6180.3, "Molière": 6506.9}, {"distance_Å": 0.35, "r²SCAN": 4088.7, "LDA": 4077.9, "PBE0": 4087.2, "ωB97M-V": 4089.5, "Hartree–Fock": 4094.0, "ZBL": 4464.5, "Kr–C": 4156.6, "Molière": 4570.8}, {"distance_Å": 0.4, "r²SCAN": 2852.3, "LDA": 2842.5, "PBE0": 2851.0, "ωB97M-V": 2853.0, "Hartree–Fock": 2857.8, "ZBL": 3113.9, "Kr–C": 2885.5, "Molière": 3312.5}, {"distance_Å": 0.45, "r²SCAN": 2032.6, "LDA": 2024.3, "PBE0": 2031.6, "ωB97M-V": 2033.3, "Hartree–Fock": 2037.2, "ZBL": 2231.7, "Kr–C": 2054.8, "Molière": 2454.8}, {"distance_Å": 0.5, "r²SCAN": 1471.5, "LDA": 1464.6, "PBE0": 1471.0, "ωB97M-V": 1472.4, "Hartree–Fock": 1475.0, "ZBL": 1635.3, "Kr–C": 1494.6, "Molière": 1849.2}, {"distance_Å": 0.6, "r²SCAN": 812.8, "LDA": 807.9, "PBE0": 812.8, "ωB97M-V": 814.0, "Hartree–Fock": 816.1, "MP2": 815.3, "CCSD(T)": 815.5, "ZBL": 924.9, "Kr–C": 832.1, "Molière": 1086.4}, {"distance_Å": 0.7, "r²SCAN": 479.4, "LDA": 475.4, "PBE0": 479.5, "ωB97M-V": 480.4, "Hartree–Fock": 482.5, "MP2": 481.6, "CCSD(T)": 481.9, "ZBL": 551.2, "Kr–C": 488.3, "Molière": 659.0}, {"distance_Å": 0.8, "r²SCAN": 294.2, "LDA": 290.9, "PBE0": 294.4, "ωB97M-V": 295.2, "Hartree–Fock": 297.3, "MP2": 296.4, "CCSD(T)": 296.8, "ZBL": 341.5, "Kr–C": 297.9, "Molière": 408.6}, {"distance_Å": 0.9, "r²SCAN": 183.8, "LDA": 181.1, "PBE0": 184.1, "ωB97M-V": 184.8, "Hartree–Fock": 186.6, "MP2": 185.8, "CCSD(T)": 186.2, "ZBL": 218.1, "Kr–C": 187.1, "Molière": 257.5}, {"distance_Å": 1.0, "r²SCAN": 116.1, "LDA": 113.5, "PBE0": 116.3, "ωB97M-V": 116.7, "Hartree–Fock": 118.5, "MP2": 117.5, "CCSD(T)": 117.8, "ZBL": 142.8, "Kr–C": 120.0, "Molière": 164.3}, {"distance_Å": 1.1, "r²SCAN": 71.75, "LDA": 69.61, "PBE0": 72.12, "ωB97M-V": 72.39, "Hartree–Fock": 74.91, "MP2": 72.7, "CCSD(T)": 73.08, "ZBL": 95.48, "Kr–C": 78.32, "Molière": 105.9}, {"distance_Å": 1.2, "r²SCAN": 43.92, "LDA": 42.12, "PBE0": 44.36, "ωB97M-V": 44.57, "Hartree–Fock": 47.01, "MP2": 44.5, "CCSD(T)": 44.98, "ZBL": 65.07, "Kr–C": 51.75, "Molière": 68.85}, {"distance_Å": 1.3, "r²SCAN": 26.26, "LDA": 24.72, "PBE0": 26.72, "ωB97M-V": 26.9, "Hartree–Fock": 29.22, "MP2": 26.58, "CCSD(T)": 27.1, "ZBL": 45.1, "Kr–C": 34.53, "Molière": 45.06}, {"distance_Å": 1.4, "r²SCAN": 14.89, "LDA": 13.54, "PBE0": 15.36, "ωB97M-V": 15.54, "Hartree–Fock": 17.78, "MP2": 15.03, "CCSD(T)": 15.59, "ZBL": 31.76, "Kr–C": 23.23, "Molière": 29.67}, {"distance_Å": 1.5, "r²SCAN": 7.506, "LDA": 6.293, "PBE0": 7.982, "ωB97M-V": 8.161, "Hartree–Fock": 10.39, "MP2": 7.514, "CCSD(T)": 8.109, "ZBL": 22.68, "Kr–C": 15.72, "Molière": 19.64}, {"distance_Å": 1.6, "r²SCAN": 2.714, "LDA": 1.591, "PBE0": 3.188, "ωB97M-V": 3.365, "Hartree–Fock": 5.621, "MP2": 2.607, "CCSD(T)": 3.241, "ZBL": 16.42, "Kr–C": 10.7, "Molière": 13.06}, {"distance_Å": 1.8, "r²SCAN": -2.294, "LDA": -3.307, "PBE0": -1.833, "ωB97M-V": -1.672, "Hartree–Fock": 0.639, "MP2": -2.554, "CCSD(T)": -1.881, "ZBL": 8.905, "Kr–C": 5.021, "Molière": 5.836}, {"distance_Å": 2.0, "r²SCAN": -4.053, "LDA": -5.011, "PBE0": -3.621, "ωB97M-V": -3.491, "Hartree–Fock": -1.164, "MP2": -4.339, "CCSD(T)": -3.727, "ZBL": 5.024, "Kr–C": 2.388, "Molière": 2.641}], "closest_approach": {"about": "The turning point of a head-on collision with that energy in the centre-of-mass frame, by interpolating each method's energies.", "values": [{"energy_eV": 1, "distance_Å": {"r²SCAN": 1.65, "LDA": 1.617, "PBE0": 1.665, "ωB97M-V": 1.671, "Hartree–Fock": 1.776, "MP2": 1.645, "CCSD(T)": 1.666, "ZBL": 2.624, "Kr–C": 2.238, "Molière": 2.248}, "formulas'_errors_in_%_of_r²SCAN's_distance": {"ZBL": 59.0, "Kr–C": 35.6, "Molière": 36.3}, "of_the_methods_but_Hartree–Fock": {"spread_in_%_of_r²SCAN's_distance": 3.3, "against_ZBL": "all stop the atoms closer together"}}, {"energy_eV": 3, "distance_Å": {"r²SCAN": 1.592, "LDA": 1.565, "PBE0": 1.605, "ωB97M-V": 1.61, "Hartree–Fock": 1.681, "MP2": 1.59, "CCSD(T)": 1.606, "ZBL": 2.19, "Kr–C": 1.938, "Molière": 1.968}, "formulas'_errors_in_%_of_r²SCAN's_distance": {"ZBL": 37.6, "Kr–C": 21.7, "Molière": 23.6}, "of_the_methods_but_Hartree–Fock": {"spread_in_%_of_r²SCAN's_distance": 2.8, "against_ZBL": "all stop the atoms closer together"}}, {"energy_eV": 10, "distance_Å": {"r²SCAN": 1.461, "LDA": 1.443, "PBE0": 1.468, "ωB97M-V": 1.471, "Hartree–Fock": 1.507, "MP2": 1.462, "CCSD(T)": 1.47, "ZBL": 1.761, "Kr–C": 1.618, "Molière": 1.666}, "formulas'_errors_in_%_of_r²SCAN's_distance": {"ZBL": 20.5, "Kr–C": 10.7, "Molière": 14.0}, "of_the_methods_but_Hartree–Fock": {"spread_in_%_of_r²SCAN's_distance": 1.9, "against_ZBL": "all stop the atoms closer together"}}, {"energy_eV": 30, "distance_Å": {"r²SCAN": 1.275, "LDA": 1.265, "PBE0": 1.278, "ωB97M-V": 1.279, "Hartree–Fock": 1.295, "MP2": 1.277, "CCSD(T)": 1.28, "ZBL": 1.417, "Kr–C": 1.335, "Molière": 1.397}, "formulas'_errors_in_%_of_r²SCAN's_distance": {"ZBL": 11.1, "Kr–C": 4.7, "Molière": 9.6}, "of_the_methods_but_Hartree–Fock": {"spread_in_%_of_r²SCAN's_distance": 1.2, "against_ZBL": "all stop the atoms closer together"}}, {"energy_eV": 100, "distance_Å": {"r²SCAN": 1.031, "LDA": 1.026, "PBE0": 1.032, "ωB97M-V": 1.033, "Hartree–Fock": 1.037, "MP2": 1.034, "CCSD(T)": 1.035, "ZBL": 1.088, "Kr–C": 1.042, "Molière": 1.113}, "formulas'_errors_in_%_of_r²SCAN's_distance": {"ZBL": 5.5, "Kr–C": 1.1, "Molière": 7.9}, "of_the_methods_but_Hartree–Fock": {"spread_in_%_of_r²SCAN's_distance": 0.8, "against_ZBL": "all stop the atoms closer together"}}, {"energy_eV": 300, "distance_Å": {"r²SCAN": 0.796, "LDA": 0.794, "PBE0": 0.796, "ωB97M-V": 0.797, "Hartree–Fock": 0.798, "MP2": 0.797, "CCSD(T)": 0.798, "ZBL": 0.828, "Kr–C": 0.799, "Molière": 0.867}, "formulas'_errors_in_%_of_r²SCAN's_distance": {"ZBL": 4.1, "Kr–C": 0.3, "Molière": 8.9}, "of_the_methods_but_Hartree–Fock": {"spread_in_%_of_r²SCAN's_distance": 0.5, "against_ZBL": "all stop the atoms closer together"}}, {"energy_eV": 1000, "distance_Å": {"r²SCAN": 0.564, "LDA": 0.563, "PBE0": 0.564, "ωB97M-V": 0.564, "Hartree–Fock": 0.564, "ZBL": 0.586, "Kr–C": 0.567, "Molière": 0.616}, "formulas'_errors_in_%_of_r²SCAN's_distance": {"ZBL": 3.9, "Kr–C": 0.7, "Molière": 9.3}, "of_the_methods_but_Hartree–Fock": {"spread_in_%_of_r²SCAN's_distance": 0.2, "against_ZBL": "all stop the atoms closer together"}}, {"energy_eV": 3000, "distance_Å": {"r²SCAN": 0.3928, "LDA": 0.3923, "PBE0": 0.3927, "ωB97M-V": 0.3928, "Hartree–Fock": 0.393, "ZBL": 0.4054, "Kr–C": 0.3945, "Molière": 0.4162}, "formulas'_errors_in_%_of_r²SCAN's_distance": {"ZBL": 3.2, "Kr–C": 0.4, "Molière": 6.0}, "of_the_methods_but_Hartree–Fock": {"spread_in_%_of_r²SCAN's_distance": 0.1, "against_ZBL": "all stop the atoms closer together"}}]}, "momentum_transfer_cross_section": {"about": "The classical scattering integral of 1 − cos θ over the impact area, at that energy in the centre-of-mass frame, by our own quadrature. A calculated curve counts only where it's positive, so the pair's attraction is left out. The nuclear stopping is the energy that the moving atom loses to one at rest, integrated over the impact area, and so is that area times half its loss in a head-on collision. It's for the elements' mean masses, and leaves out electronic stopping.", "values": [{"energy_eV": 100, "area_Å²": {"r²SCAN": 3.87, "LDA": 3.83, "PBE0": 3.88, "ωB97M-V": 3.88, "Hartree–Fock": 3.92, "MP2": 3.89, "CCSD(T)": 3.9, "ZBL": 4.37, "Kr–C": 3.98, "Molière": 4.48}, "formulas'_errors_in_%_of_r²SCAN's_area": {"ZBL": 12.9, "Kr–C": 2.9, "Molière": 15.7}, "nuclear_stopping": {"Al on Pt": {"energy_in_the_laboratory_eV": 114, "eV_Å²": {"r²SCAN": 94.0, "ZBL": 106.0}}, "Pt on Al": {"energy_in_the_laboratory_eV": 823, "eV_Å²": {"r²SCAN": 680.0, "ZBL": 767.0}}}}, {"energy_eV": 300, "area_Å²": {"r²SCAN": 2.41, "LDA": 2.4, "PBE0": 2.42, "ωB97M-V": 2.42, "Hartree–Fock": 2.43, "MP2": 2.43, "CCSD(T)": 2.43, "ZBL": 2.6, "Kr–C": 2.41, "Molière": 2.81}, "formulas'_errors_in_%_of_r²SCAN's_area": {"ZBL": 7.7, "Kr–C": -0.1, "Molière": 16.4}, "nuclear_stopping": {"Al on Pt": {"energy_in_the_laboratory_eV": 341, "eV_Å²": {"r²SCAN": 176.0, "ZBL": 190.0}}, "Pt on Al": {"energy_in_the_laboratory_eV": 2469, "eV_Å²": {"r²SCAN": 1270.0, "ZBL": 1370.0}}}}, {"energy_eV": 1000, "area_Å²": {"r²SCAN": 1.26, "LDA": 1.26, "PBE0": 1.26, "ωB97M-V": 1.26, "Hartree–Fock": 1.26, "ZBL": 1.35, "Kr–C": 1.27, "Molière": 1.51}, "formulas'_errors_in_%_of_r²SCAN's_area": {"ZBL": 7.5, "Kr–C": 0.7, "Molière": 19.5}, "nuclear_stopping": {"Al on Pt": {"energy_in_the_laboratory_eV": 1138, "eV_Å²": {"r²SCAN": 306.0, "ZBL": 329.0}}, "Pt on Al": {"energy_in_the_laboratory_eV": 8230, "eV_Å²": {"r²SCAN": 2210.0, "ZBL": 2380.0}}}}, {"energy_eV": 3000, "area_Å²": {"r²SCAN": 0.637, "LDA": 0.635, "PBE0": 0.637, "ωB97M-V": 0.637, "Hartree–Fock": 0.637, "ZBL": 0.68, "Kr–C": 0.642, "Molière": 0.739}, "formulas'_errors_in_%_of_r²SCAN's_area": {"ZBL": 6.7, "Kr–C": 0.8, "Molière": 16.1}, "nuclear_stopping": {"Al on Pt": {"energy_in_the_laboratory_eV": 3415, "eV_Å²": {"r²SCAN": 464.0, "ZBL": 495.0}}, "Pt on Al": {"energy_in_the_laboratory_eV": 24691, "eV_Å²": {"r²SCAN": 3360.0, "ZBL": 3580.0}}}}]}, "electronic_states": {"about": "In r²SCAN. The screening is the energy as a share of the bare nuclei's repulsion. The spin is the excess of electrons with one spin over those with the other, or 2S. Where S² is well over S(S + 1), the determinant mixes several spin states, and its spin needn't be the true ground state's. Other methods' spins are given where their lowest configuration's differs. A dipole is positive if the second atom's end is. The next configuration's energy is over the lowest's, and is given only where one that was run lies within 1 eV. It has to differ in its numbers of σ, π, δ or φ electrons, or of doubly filled orbitals.", "values": [{"distance_Å": 0.25, "screening": 0.163, "electrons": "34 σ, 37 π, 16 δ, 4 φ", "spin": 1, "S²": 0.76, "highest_filled_level_eV": -3.14, "dipole_D": -2.57, "spin_in_other_methods": {"Hartree–Fock": 3}, "next_configuration_eV": 0.29, "starts_tried": 12}, {"distance_Å": 0.3, "screening": 0.125, "electrons": "33 σ, 38 π, 16 δ, 4 φ", "spin": 3, "S²": 3.75, "highest_filled_level_eV": -3.72, "dipole_D": -4.13, "starts_tried": 13}, {"distance_Å": 0.35, "screening": 0.098, "electrons": "33 σ, 38 π, 16 δ, 4 φ", "spin": 3, "S²": 3.75, "highest_filled_level_eV": -4.15, "dipole_D": -3.15, "next_configuration_eV": 0.78, "starts_tried": 13}, {"distance_Å": 0.4, "screening": 0.0781, "electrons": "34 σ, 37 π, 16 δ, 4 φ", "spin": 1, "S²": 0.76, "highest_filled_level_eV": -4.48, "dipole_D": -0.7, "next_configuration_eV": 0.92, "starts_tried": 10}, {"distance_Å": 0.45, "screening": 0.0626, "electrons": "34 σ, 37 π, 16 δ, 4 φ", "spin": 1, "S²": 0.76, "highest_filled_level_eV": -4.79, "dipole_D": 0.06, "next_configuration_eV": 0.61, "starts_tried": 10}, {"distance_Å": 0.5, "screening": 0.0504, "electrons": "33 σ, 38 π, 16 δ, 4 φ", "spin": 3, "S²": 3.76, "highest_filled_level_eV": -5.58, "dipole_D": 0.16, "spin_in_other_methods": {"LDA": 1, "ωB97M-V": 1}, "next_configuration_eV": 0.27, "starts_tried": 11}, {"distance_Å": 0.6, "screening": 0.0334, "electrons": "33 σ, 38 π, 16 δ, 4 φ", "spin": 3, "S²": 3.76, "highest_filled_level_eV": -6.35, "dipole_D": 0.8, "starts_tried": 11}, {"distance_Å": 0.7, "screening": 0.023, "electrons": "33 σ, 38 π, 16 δ, 4 φ", "spin": 3, "S²": 3.76, "highest_filled_level_eV": -5.84, "dipole_D": 0.89, "next_configuration_eV": 0.91, "starts_tried": 11}, {"distance_Å": 0.8, "screening": 0.0161, "electrons": "33 σ, 38 π, 16 δ, 4 φ", "spin": 3, "S²": 3.76, "highest_filled_level_eV": -5.66, "dipole_D": 1.76, "starts_tried": 13}, {"distance_Å": 0.9, "screening": 0.0113, "electrons": "33 σ, 38 π, 16 δ, 4 φ", "spin": 3, "S²": 3.76, "highest_filled_level_eV": -4.99, "dipole_D": 2.47, "next_configuration_eV": 0.98, "starts_tried": 13}, {"distance_Å": 1.0, "screening": 0.00795, "electrons": "33 σ, 38 π, 16 δ, 4 φ", "spin": 3, "S²": 3.76, "highest_filled_level_eV": -4.45, "dipole_D": 3.14, "spin_in_other_methods": {"LDA": 1, "PBE0": 1, "ωB97M-V": 1, "MP2": 1, "CCSD(T)": 1}, "next_configuration_eV": 0.03, "starts_tried": 11}, {"distance_Å": 1.1, "screening": 0.00541, "electrons": "35 σ, 36 π, 16 δ, 4 φ", "spin": 1, "S²": 0.75, "highest_filled_level_eV": -4.21, "dipole_D": -0.08, "next_configuration_eV": 0.84, "starts_tried": 9}, {"distance_Å": 1.2, "screening": 0.00361, "electrons": "35 σ, 36 π, 16 δ, 4 φ", "spin": 1, "S²": 0.76, "highest_filled_level_eV": -4.18, "dipole_D": -0.7, "starts_tried": 8}, {"distance_Å": 1.3, "screening": 0.00234, "electrons": "35 σ, 36 π, 16 δ, 4 φ", "spin": 1, "S²": 0.77, "highest_filled_level_eV": -4.26, "dipole_D": -1.08, "starts_tried": 6}, {"distance_Å": 1.4, "screening": 0.00143, "electrons": "35 σ, 36 π, 16 δ, 4 φ", "spin": 1, "S²": 0.77, "highest_filled_level_eV": -4.43, "dipole_D": -1.11, "starts_tried": 8}, {"distance_Å": 1.5, "screening": 0.000771, "electrons": "35 σ, 36 π, 16 δ, 4 φ", "spin": 1, "S²": 0.77, "highest_filled_level_eV": -4.62, "dipole_D": -1.05, "starts_tried": 9}, {"distance_Å": 1.6, "screening": 0.000297, "electrons": "35 σ, 36 π, 16 δ, 4 φ", "spin": 1, "S²": 0.76, "highest_filled_level_eV": -4.77, "dipole_D": -1.0, "starts_tried": 11}, {"distance_Å": 1.8, "screening": -0.000283, "electrons": "35 σ, 36 π, 16 δ, 4 φ", "spin": 1, "S²": 0.76, "highest_filled_level_eV": -5.0, "dipole_D": -1.0, "starts_tried": 14}, {"distance_Å": 2.0, "screening": -0.000555, "electrons": "35 σ, 36 π, 16 δ, 4 φ", "spin": 1, "S²": 0.77, "highest_filled_level_eV": -5.09, "dipole_D": -1.08, "starts_tried": 14}]}, "convergence_with_the_basis": [{"distance_Å": 0.4, "r²SCAN_eV": {"double_zeta": 2880.8, "triple_zeta": 2852.3, "quadruple_zeta": 2848.6}, "triple_over_quadruple_in_%": 0.1}, {"distance_Å": 0.8, "r²SCAN_eV": {"double_zeta": 298.1, "triple_zeta": 294.2, "quadruple_zeta": 293.5}, "triple_over_quadruple_in_%": 0.2}, {"distance_Å": 1.3, "r²SCAN_eV": {"double_zeta": 26.72, "triple_zeta": 26.26, "quadruple_zeta": 26.19}, "triple_over_quadruple_in_%": 0.3}, {"distance_Å": 1.6, "r²SCAN_eV": {"double_zeta": 2.932, "triple_zeta": 2.714, "quadruple_zeta": 2.69}, "triple_over_quadruple_in_%": 0.9}], "against_VASP": {"about": "How close VASP's PAW files can come. These are other runs than those above: r²SCAN without spin and with Fermi smearing of 0.3 eV, for the pair and its atoms, so that both codes treat spin and occupations alike. The values are free energies. VASP had its PBE-made files, a cubic box of 11 Å and the stated cutoff. Its error is against PySCF with all electrons, and includes those of its frozen cores, its overlapping spheres, its cutoff and its box, and that of PySCF's basis. The box's reached 3.5% in tests with Cs, at 3 eV. VASP's error is given as a percentage only where the all-electron repulsion is over 3 eV. A null is a run that didn't converge or finish, as VASP's may not where its spheres overlap far.", "values": [{"distance_Å": 0.9, "all_electrons_eV": 184.8, "VASP_eV": {"Al and Pt at 400 eV": 54.2, "Al and Pt_pv at 400 eV": 82.35, "Al_sv_GW and Pt_sv_GW at 900 eV": 95.0}, "error_in_%": {"Al and Pt at 400 eV": -70.7, "Al and Pt_pv at 400 eV": -55.4, "Al_sv_GW and Pt_sv_GW at 900 eV": -48.6}}, {"distance_Å": 1.0, "all_electrons_eV": 116.3, "VASP_eV": {"Al and Pt at 400 eV": 40.44, "Al and Pt_pv at 400 eV": 61.61, "Al_sv_GW and Pt_sv_GW at 900 eV": 75.78}, "error_in_%": {"Al and Pt at 400 eV": -65.2, "Al and Pt_pv at 400 eV": -47.0, "Al_sv_GW and Pt_sv_GW at 900 eV": -34.8}}, {"distance_Å": 1.1, "all_electrons_eV": 72.3, "VASP_eV": {"Al and Pt at 400 eV": 30.89, "Al and Pt_pv at 400 eV": 46.18, "Al_sv_GW and Pt_sv_GW at 900 eV": 56.48}, "error_in_%": {"Al and Pt at 400 eV": -57.3, "Al and Pt_pv at 400 eV": -36.1, "Al_sv_GW and Pt_sv_GW at 900 eV": -21.9}}, {"distance_Å": 1.2, "all_electrons_eV": 44.44, "VASP_eV": {"Al and Pt at 400 eV": 23.3, "Al and Pt_pv at 400 eV": 33.41, "Al_sv_GW and Pt_sv_GW at 900 eV": 40.54}, "error_in_%": {"Al and Pt at 400 eV": -47.6, "Al and Pt_pv at 400 eV": -24.8, "Al_sv_GW and Pt_sv_GW at 900 eV": -8.8}}, {"distance_Å": 1.3, "all_electrons_eV": 26.74, "VASP_eV": {"Al and Pt at 400 eV": 16.71, "Al and Pt_pv at 400 eV": 22.7, "Al_sv_GW and Pt_sv_GW at 900 eV": 26.34}, "error_in_%": {"Al and Pt at 400 eV": -37.5, "Al and Pt_pv at 400 eV": -15.1, "Al_sv_GW and Pt_sv_GW at 900 eV": -1.5}}, {"distance_Å": 1.4, "all_electrons_eV": 15.38, "VASP_eV": {"Al and Pt at 400 eV": 10.99, "Al and Pt_pv at 400 eV": 14.13, "Al_sv_GW and Pt_sv_GW at 900 eV": 15.6}, "error_in_%": {"Al and Pt at 400 eV": -28.5, "Al and Pt_pv at 400 eV": -8.1, "Al_sv_GW and Pt_sv_GW at 900 eV": 1.5}}, {"distance_Å": 1.5, "all_electrons_eV": 8.001, "VASP_eV": {"Al and Pt at 400 eV": 6.248, "Al and Pt_pv at 400 eV": 7.693, "Al_sv_GW and Pt_sv_GW at 900 eV": 8.241}, "error_in_%": {"Al and Pt at 400 eV": -21.9, "Al and Pt_pv at 400 eV": -3.9, "Al_sv_GW and Pt_sv_GW at 900 eV": 3.0}}, {"distance_Å": 1.6, "all_electrons_eV": 3.204, "VASP_eV": {"Al and Pt at 400 eV": 2.563, "Al and Pt_pv at 400 eV": 3.143, "Al_sv_GW and Pt_sv_GW at 900 eV": 3.35}, "error_in_%": {"Al and Pt at 400 eV": -20.0, "Al and Pt_pv at 400 eV": -1.9, "Al_sv_GW and Pt_sv_GW at 900 eV": 4.6}}, {"distance_Å": 1.8, "all_electrons_eV": -1.847, "VASP_eV": {"Al and Pt at 400 eV": -1.909, "Al and Pt_pv at 400 eV": -1.861, "Al_sv_GW and Pt_sv_GW at 900 eV": -1.822}}, {"distance_Å": 2.0, "all_electrons_eV": -3.695, "VASP_eV": {"Al and Pt at 400 eV": -3.695, "Al and Pt_pv at 400 eV": -3.709, "Al_sv_GW and Pt_sv_GW at 900 eV": -3.693}}, {"distance_Å": 2.2, "all_electrons_eV": -4.1, "VASP_eV": {"Al and Pt at 400 eV": -4.098, "Al and Pt_pv at 400 eV": -4.11, "Al_sv_GW and Pt_sv_GW at 900 eV": -4.099}}]}, "run_times": ["a free atom's levels in PySCF, in r²SCAN and then Hartree–Fock, to choose its frozen core, 2 runs (1 atoms): 2 to 10 s each on 16 vCPUs (AMD EPYC).", "all-electron runs of a free atom in PySCF: a search of its configurations in r²SCAN, and then LDA, PBE0, ωB97M-V, Hartree–Fock, MP2 and CCSD(T), 2 runs (1 atoms): 7 to 421 s each on 16 vCPUs (AMD EPYC).", "all-electron runs of the pair at each distance in PySCF: a search of its configurations in r²SCAN, and then LDA, PBE0, ωB97M-V, Hartree–Fock, MP2 and CCSD(T) (2 atoms): 2,240 s on 32 vCPUs (Intel Xeon).", "a search of the pair's configurations, in all-electron Hartree–Fock in PySCF (2 atoms): 933 s on 16 vCPUs (AMD EPYC).", "all-electron runs of a free atom in PySCF, from each high-spin filling of its s and d orbitals: r²SCAN, LDA, PBE0, ωB97M-V, Hartree–Fock, MP2 and CCSD(T) (1 atoms): 360 s on 16 vCPUs (AMD EPYC).", "all-electron r²SCAN single points without spin in PySCF, of the pair and its atoms (2 atoms): 121 s on 16 vCPUs (AMD EPYC)."]}